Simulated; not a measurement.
{"formula": "ScZr3O", "space_group": "Pm-3m", "property": "phonon-limited electrical resistivity", "method": {"name": "Harmonic phonons and their coupling to the electrons by linear response in r²SCAN, without spin–orbit coupling, and then the Boltzmann equation, whose result our own script scales to the converged plasma energy", "program": "dft", "known_error": "In our tests it gave 0.35 to 1.6 times the measured resistivities of 37 compounds, and typically 0.85 times."}, "notes": ["The mesh of phonons stands for a supercell 14 Å wide. The electrons' smearing of 0.4 eV, with which the phonons were calculated, can hide a weak charge-density wave. For the sums over the Fermi surface, the phonons and their coupling were interpolated onto a much denser mesh.", "Spin fluctuations are left out, and if they are strong here they would add to the resistivity.", "In our tests on 20 superconductors, λ in r²SCAN was typically 1.5 times the value inferred from experiment."], "caution": "Some of these results are doubtful; see the notes after them.", "structure": {"cell": {"a": 4.55}, "sites": [["Sc", "1a", 0, 0, 0], ["Zr", "3c", 0, 0.5, 0.5], ["O", "1b", 0.5, 0.5, 0.5]], "relaxed_in": "r²SCAN", "starting_structure": "a calculated one from the Alexandria database"}, "values": {"resistivity_300K_microohm_cm": 50, "resistivity_rise_300K_percent_per_K": 0.37, "resistivity_77K_microohm_cm": 7.8, "resistivity_of_8nm_wire_along_best_of_three_axes_300K_microohm_cm": 61, "current_weighted_mean_free_path_300K_nm": 2.4, "drude_lifetime_300K_fs": 5.6, "electronic_thermal_conductivity_by_wiedemann_franz_300K_W_per_m_K": 15, "plasma_energy_eV": 4.2, "root_mean_square_fermi_speed_1e6_m_per_s": 0.35, "states_of_both_spins_at_fermi_level_per_eV_per_atom": 1.04, "electron_phonon_coupling_lambda": 0.8, "transport_electron_phonon_coupling": 0.82, "phonon_energy_below_which_half_of_the_transport_coupling_lies_meV": 17, "phonon_energy_below_which_half_of_the_resistivity_at_77K_lies_meV": 16}, "ground_state": {"method": "r²SCAN", "program": "dft", "energy_above_hull_meV_per_atom": 147, "magnetic_order": "none"}, "notes_on_the_results": {"notes": ["In μΩ cm, the resistivity is 1207 times the transport coupling, λ_tr, over the square of the plasma energy in eV, times 0.95 for how fully 300 K excites the phonons, and times 0.92 for the rest: the current favours the states that scatter least, and the bands change within kT of the Fermi level. The rise with temperature and the value at 77 K are by Ziman's formula, which at 77 K lay 10 to 80% above the full Boltzmann equation in our tests.", "The mean free path is so short that a real crystal's resistivity would begin to saturate, below the value given. The wire is a square one along an edge of the cubic cell, whose walls scatter every electron diffusely. Wires in other directions may differ: in our two tests on cubic metals, they gave up to 7% more in NiAl, and about twice as much in ReO₃.", "The mean free path isn't scaled to the converged plasma energy, and its convergence with the mesh for the Fermi surface wasn't checked. With an eighth of the points on the mesh for the Fermi surface, the resistivity comes out 1% higher, and the wire's differs by 1%. The full mesh's density of states is within 3% of the converged one. The phonons' own mesh wasn't refined. The phonons were calculated directly at none of the wavevectors that would double the primitive cell, so an instability there could be missed."]}, "run_times": {"this_property": ["r²SCAN single point, 2 runs (5 atoms): 4 s (11×11×11 k-mesh) and 6 s (5×5×5 k-mesh) on 4 vCPUs (Intel Xeon).", "r²SCAN relaxation (5 atoms, 500 k-points, 2 steps): 3 s on 4 vCPUs (AMD EPYC 9R45).", "r²SCAN DFPT electron–phonon coupling with its ground state, Boltzmann resistivity and Eliashberg equations (5 atoms, 9×9×9 k-mesh, 3×3×3 q-mesh, 22×22×22 fine k- and q-mesh): 3.4 min on 16 vCPUs (AMD EPYC).", "Together these used 55 vCPU-minutes."]}}